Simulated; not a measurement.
{"material": "amorphous SiO₂/largely crystalline HfO₂ with an oxide layer of 75% Sc and 25% Sm", "family": "dipole layers between amorphous silica and largely crystalline hafnia", "design": {"dopant": "Sm", "codopant": "Sc", "share": 75}, "added_cations_1e14_per_cm2": {"Sc": 5.44, "Sm": 1.81}, "method": "Learned potentials made this structure. NEP89 quenched the two films, and PET-MAD relaxed them, and then, with every mass set to 25 u, melted the middle of the stack at 5000 K, held it at 3200 K for 4.5 ps, cooled it to 1400 K in 9 ps and then to 100 K, and relaxed it. r²SCAN in our DFT code at 500 eV (PAW, Γ point, dipole correction) then relaxed it for up to 12 steps, towards 0.12 eV/Å. Atoms tagged 0 stayed where the potentials put them, and those tagged 2 moved as one body. The undoped stacks' and crystalline oxides' values were calculated beforehand in our DFT code, with the same PAW files. A threshold shift is the vacuum step of a blank, which is the same stack with a layer of HfO₂, less this stack's. The learned potential is poor for open 4f shells, so it melted Y in place of Sm, and only the DFT relaxation tells the two apart. There Sm is trivalent, with its 4f electrons held in the core, so their levels are left out of the gap.", "check_against_measurements": "This method missed its check: for six elements, differences between mean shifts were 0.32 V off, where 0.25 was allowed and predicting no change gives 0.44. That supports a large change's direction, and not its size. The other quantities are unchecked. Measured with Sc alone, in other stacks: −0.05 V for a whole film of its oxide, with fixed charge taken out (Adachi et al., ECS Transactions 11(4), 157, 2007). No measured shift was compared for Sm.", "limits": "There is no silicon channel, gate metal or fixed charge, and the layer was put at the interface by hand. The potentials have no explicit long-range electrostatics. PET-MAD's energies favour large dipoles more than r²SCAN's do, so it probably exaggerates differences between layers. The slab's free faces can set its gap. The melt's height is fixed by an assumed volume for each oxide, which the added thickness mostly repeats.", "note": "This is one small glass. Its step scatters from glass to glass by 0.6 to 1.2 V, depending on the layer, so only the mean of many is a prediction. A state's shares are as our DFT code divides it among the atoms, and another division would give other shares.", "caution": "Some of these results are doubtful; see the notes after them.", "zero_of_the_shifts": "The blank only adds HfO₂ to HfO₂, which should shift nothing, yet its vacuum step lies 0.26 ± 0.05 V from that of the stack with no layer, for an unknown cause. So the zero of these shifts is unsure by about that much, and those from the blank were mostly more negative than the measured ones. This layer's mean shift is negative from the blank and positive from the stack with no layer, so the calculation doesn't show which way it moves a threshold.", "threshold_shift_of_all_cells_V": {"mean": -0.193, "standard_error": 0.064, "cells": 128, "mean_from_the_stack_with_no_layer": 0.072}, "r2SCAN": {"vacuum_step_hafnia_less_silica_eV": -2.063, "slab_gap_eV": 4.015, "highest_filled_state_shares": {"Si": 0.0, "O": 0.94, "Hf": 0.05, "Sc": 0.01, "Sm": 0.0}, "lowest_empty_state_shares": {"Si": 0.0, "O": 0.43, "Hf": 0.56, "Sc": 0.01, "Sm": 0.0}, "threshold_shift_V": 0.041, "largest_force_left_eV_per_angstrom": 1.654, "dopants": {"Sc": {"effective_coordination_number": 4.91, "oxygen_bond_angstrom": 2.082, "share_of_its_oxygens_on_Si": 0.58, "share_of_its_oxygens_on_Hf": 0.54}, "Sm": {"effective_coordination_number": 6.99, "oxygen_bond_angstrom": 2.443, "share_of_its_oxygens_on_Si": 0.64, "share_of_its_oxygens_on_Hf": 0.57}}, "Si_O_Si_bridges": 39, "oxygens_on_one_Si": 18, "O_O_bonds": 0}, "structure_from_the_learned_potentials": {"cell_angstrom": [10.5, 10.5, 29.0], "elements": "Si O Si O Si O Si Si O O O Si O Si O O O Si O O O O Si O Si O O O O Si O O O O O O Si Si Si Si Si O O O O O Si O O O O O O O O O Si O O O Si Si O O O Si O Si O O Si Si O O Hf Hf O O Hf O Hf O O O O Hf Hf O Hf O Hf O O Hf O O O O O Hf O Hf O O O O Hf O O O O Hf O O Hf O O Hf Hf O O Hf O Hf Hf O Hf O O O Hf O O O Hf O O O O O O Hf Hf O Sc Sc O O O Sc O O Sm Sc O O O O Sm O Sc Sc O O", "tags": "01010000111111011111110110011001001011101000011110000010000101001101001012122112212112211222111221112121111122121111221112221212122122122212122211111111111111111111", "positions_angstrom": [[3.743, 9.258, 7.448], [5.454, 3.05, 11.296], [0.996, 9.025, 6.607], [1.115, 2.169, 10.676], [5.669, 6.847, 7.614], [3.729, 0.395, 7.662], [1.188, 6.043, 6.287], [9.689, 3.949, 6.056], [9.586, 0.774, 13.443], [2.226, 8.818, 12.935], [5.947, 4.616, 16.033], [8.634, 0.324, 9.168], [2.382, 6.27, 12.74], [1.542, 3.723, 10.8], [6.398, 7.084, 9.039], [8.555, 6.624, 14.635], [3.652, 1.388, 10.915], [10.005, 7.334, 14.581], [0.412, 4.606, 10.074], [8.378, 9.153, 8.93], [6.891, 4.634, 13.601], [1.961, 0.955, 12.835], [3.985, 4.706, 6.409], [1.764, 3.845, 12.462], [2.082, 0.976, 11.224], [5.349, 4.508, 5.483], [6.988, 3.467, 7.316], [9.014, 0.555, 10.728], [9.879, 8.795, 15.307], [10.188, 5.199, 8.722], [9.614, 4.097, 7.683], [1.696, 10.185, 10.383], [8.946, 6.193, 9.006], [3.477, 3.138, 6.647], [6.05, 7.777, 13.349], [4.702, 2.614, 8.729], [8.39, 4.008, 13.1], [8.544, 1.053, 12.198], [4.276, 2.815, 10.269], [4.295, 1.884, 7.344], [2.632, 4.868, 13.467], [2.595, 9.152, 6.299], [4.532, 5.652, 7.659], [8.241, 4.316, 5.35], [0.747, 9.041, 8.217], [3.048, 3.918, 10.225], [1.5, 7.57, 12.298], [7.983, 7.643, 11.059], [0.046, 7.414, 13.061], [8.18, 1.117, 6.312], [0.695, 7.567, 5.94], [9.844, 1.242, 8.322], [0.072, 10.287, 6.118], [0.232, 5.026, 5.47], [1.368, 7.68, 10.65], [2.716, 5.594, 5.884], [6.854, 4.629, 6.165], [5.634, 1.477, 6.532], [7.288, 1.22, 8.723], [9.224, 3.664, 14.491], [9.772, 1.103, 6.67], [5.588, 4.092, 14.487], [5.046, 8.304, 7.112], [3.22, 8.6, 8.841], [8.9, 5.218, 12.239], [7.976, 7.54, 9.479], [6.85, 6.189, 6.675], [1.74, 8.825, 9.524], [0.929, 5.877, 7.898], [10.278, 2.436, 5.872], [5.632, 9.025, 14.214], [7.044, 1.832, 7.227], [2.387, 1.194, 15.381], [2.97, 3.185, 21.637], [7.107, 8.511, 17.118], [1.722, 6.677, 23.223], [5.825, 4.932, 23.647], [1.672, 1.967, 18.637], [2.152, 9.952, 19.793], [0.575, 4.928, 23.65], [1.722, 3.18, 23.223], [5.565, 2.507, 14.312], [8.22, 3.179, 21.637], [4.3, 8.661, 15.201], [6.941, 9.418, 15.203], [9.634, 8.428, 22.119], [6.972, 3.18, 23.224], [7.042, 8.913, 19.193], [3.316, 3.139, 19.32], [0.577, 8.428, 23.644], [4.384, 8.432, 22.119], [5.499, 10.181, 21.834], [10.327, 1.161, 16.032], [5.109, 5.23, 17.86], [1.874, 4.456, 14.852], [0.577, 1.43, 23.646], [8.219, 6.683, 21.637], [5.473, 9.793, 17.396], [4.22, 8.771, 19.966], [3.845, 8.524, 17.112], [3.018, 4.933, 23.595], [7.197, 3.192, 19.511], [0.248, 6.676, 21.834], [0.185, 4.024, 17.114], [1.644, 8.169, 19.989], [0.414, 10.019, 18.547], [8.772, 10.219, 19.361], [4.052, 5.086, 19.907], [0.25, 3.18, 21.833], [2.968, 10.179, 21.636], [3.209, 10.262, 18.147], [9.634, 4.928, 22.12], [9.654, 1.562, 19.973], [7.024, 1.098, 19.521], [10.408, 3.288, 19.027], [4.212, 4.725, 13.825], [8.269, 1.433, 23.595], [1.721, 10.178, 23.22], [1.483, 0.59, 17.02], [1.876, 9.04, 16.458], [1.572, 4.403, 19.604], [9.635, 1.43, 22.119], [5.826, 1.43, 23.649], [6.97, 6.681, 23.222], [5.423, 10.291, 19.31], [3.019, 8.43, 23.594], [2.292, 6.329, 19.638], [3.018, 1.432, 23.588], [8.586, 7.037, 17.512], [8.266, 4.931, 23.592], [4.384, 4.931, 22.12], [9.408, 4.844, 19.998], [8.27, 8.43, 23.595], [8.218, 10.182, 21.638], [1.683, 5.232, 16.749], [5.498, 3.18, 21.835], [2.969, 6.68, 21.637], [5.827, 8.433, 23.646], [8.596, 9.938, 17.351], [0.246, 10.179, 21.833], [9.412, 8.391, 20.013], [4.386, 1.43, 22.118], [6.972, 10.18, 23.224], [5.498, 6.682, 21.832], [5.524, 1.516, 12.616], [0.059, 8.156, 17.349], [3.284, 4.106, 17.463], [5.605, 7.164, 17.243], [0.793, 6.496, 18.197], [7.605, 6.689, 12.693], [6.818, 5.284, 19.058], [3.254, 6.608, 17.786], [0.718, 2.265, 14.23], [2.908, 10.087, 14.17], [8.327, 2.67, 12.196], [4.816, 10.273, 13.495], [8.478, 3.269, 18.046], [0.416, 6.558, 15.697], [8.66, 4.892, 16.266], [7.14, 0.406, 12.587], [8.359, 6.606, 19.548], [8.875, 10.49, 15.245], [5.368, 3.226, 18.687], [4.13, 1.324, 20.051]]}, "structure_after_r2SCAN": {"cell_angstrom": [10.5, 10.5, 29.0], "elements": "Si O Si O Si O Si Si O O O Si O Si O O O Si O O O O Si O Si O O O O Si O O O O O O Si Si Si Si Si O O O O O Si O O O O O O O O O Si O O O Si Si O O O Si O Si O O Si Si O O Hf Hf O O Hf O Hf O O O O Hf Hf O Hf O Hf O O Hf O O O O O Hf O Hf O O O O Hf O O O O Hf O O Hf O O Hf Hf O O Hf O Hf Hf O Hf O O O Hf O O O Hf O O O O O O Hf Hf O Sc Sc O O O Sc O O Sm Sc O O O O Sm O Sc Sc O O", "tags": "01010000111111011111110110011001001011101000011110000010000101001101001012122112212112211222111221112121111122121111221112221212122122122212122211111111111111111111", "positions_angstrom": [[3.743, 9.258, 7.448], [5.383, 2.958, 11.336], [0.996, 9.025, 6.607], [1.093, 2.197, 10.487], [5.669, 6.847, 7.614], [3.729, 0.395, 7.662], [1.188, 6.043, 6.287], [9.689, 3.949, 6.056], [9.536, 0.761, 13.192], [1.522, 8.87, 12.882], [5.488, 4.491, 15.877], [8.609, 0.262, 9.065], [2.31, 6.39, 12.594], [1.521, 3.739, 10.707], [6.398, 7.084, 9.039], [8.028, 6.567, 14.055], [3.593, 1.363, 10.801], [9.515, 7.182, 14.134], [0.361, 4.645, 10.087], [8.376, 9.125, 8.7], [6.669, 4.142, 13.727], [1.855, 1.051, 12.679], [3.985, 4.706, 6.409], [1.629, 3.907, 12.348], [2.013, 0.997, 11.089], [5.349, 4.508, 5.483], [6.988, 3.467, 7.316], [8.838, 0.319, 10.656], [9.371, 8.691, 14.749], [10.188, 5.199, 8.722], [9.614, 4.097, 7.683], [1.649, 10.159, 10.338], [8.946, 6.193, 9.006], [3.477, 3.138, 6.647], [5.422, 7.588, 12.92], [4.702, 2.614, 8.729], [7.952, 3.909, 12.695], [8.42, 0.979, 12.058], [4.242, 2.807, 10.25], [4.295, 1.884, 7.344], [2.454, 4.979, 13.319], [2.595, 9.152, 6.299], [4.532, 5.652, 7.659], [8.241, 4.316, 5.35], [0.747, 9.041, 8.217], [3.046, 3.936, 10.193], [1.216, 7.511, 12.157], [7.992, 7.863, 10.943], [-0.232, 7.001, 12.729], [8.18, 1.117, 6.312], [0.695, 7.567, 5.94], [9.844, 1.242, 8.322], [0.072, 10.287, 6.118], [0.232, 5.026, 5.47], [1.271, 7.632, 10.52], [2.716, 5.594, 5.884], [6.854, 4.629, 6.165], [5.634, 1.477, 6.532], [7.288, 1.22, 8.723], [9.09, 3.832, 13.878], [9.772, 1.103, 6.67], [5.178, 3.862, 14.394], [5.046, 8.304, 7.112], [3.22, 8.6, 8.841], [7.928, 5.076, 11.692], [8.005, 7.571, 9.375], [6.85, 6.189, 6.675], [1.729, 8.802, 9.492], [0.929, 5.877, 7.898], [10.278, 2.436, 5.872], [5.056, 8.798, 13.856], [7.044, 1.832, 7.227], [1.991, 1.186, 15.247], [2.387, 3.14, 21.228], [6.444, 8.443, 16.751], [1.138, 6.632, 22.815], [5.241, 4.886, 23.238], [1.057, 1.849, 18.364], [1.279, 10.063, 19.488], [-0.009, 4.883, 23.241], [1.138, 3.134, 22.815], [4.912, 2.284, 14.258], [7.636, 3.134, 21.229], [3.734, 8.531, 14.856], [6.355, 9.161, 14.823], [9.05, 8.382, 21.71], [6.388, 3.134, 22.815], [6.451, 8.901, 18.774], [2.737, 3.096, 18.921], [-0.006, 8.383, 23.235], [3.8, 8.386, 21.71], [4.915, 10.136, 21.425], [9.772, 1.072, 15.726], [4.529, 5.193, 17.599], [1.627, 4.724, 14.678], [-0.007, 1.385, 23.238], [7.635, 6.637, 21.228], [4.792, 9.735, 17.025], [3.834, 8.54, 19.613], [3.201, 8.446, 16.792], [2.434, 4.888, 23.187], [6.596, 3.096, 19.144], [-0.336, 6.631, 21.425], [-0.343, 3.854, 16.673], [1.077, 8.232, 19.742], [-0.282, 9.936, 18.146], [8.132, 10.153, 18.923], [3.431, 5.044, 19.549], [-0.334, 3.135, 21.424], [2.385, 10.134, 21.227], [2.516, 10.08, 17.961], [9.051, 4.882, 21.712], [9.069, 1.486, 19.58], [6.42, 1.022, 19.104], [9.8, 3.216, 18.598], [4.01, 4.691, 13.607], [7.685, 1.388, 23.186], [1.137, 10.133, 22.812], [0.885, 0.504, 16.682], [1.317, 9.033, 16.039], [0.98, 4.425, 19.015], [9.051, 1.385, 21.711], [5.243, 1.384, 23.24], [6.387, 6.635, 22.814], [4.761, 10.183, 18.97], [2.435, 8.384, 23.185], [1.652, 6.383, 19.3], [2.435, 1.386, 23.18], [7.926, 6.968, 17.077], [7.682, 4.886, 23.183], [3.8, 4.886, 21.711], [8.874, 4.796, 19.597], [7.686, 8.385, 23.187], [7.635, 10.136, 21.229], [1.08, 5.201, 16.546], [4.914, 3.135, 21.426], [2.386, 6.635, 21.228], [5.244, 8.387, 23.238], [8.051, 9.759, 16.873], [-0.338, 10.134, 21.425], [8.789, 8.344, 19.615], [3.803, 1.384, 21.709], [6.389, 10.135, 22.816], [4.914, 6.637, 21.424], [5.291, 1.359, 12.569], [-0.683, 8.125, 16.864], [2.756, 4.045, 17.105], [4.959, 7.087, 16.877], [0.14, 6.597, 17.875], [7.096, 6.765, 12.212], [6.23, 5.226, 18.787], [2.62, 6.56, 17.487], [0.436, 2.386, 14.013], [2.477, 10.091, 13.984], [8.113, 2.547, 11.831], [4.396, 10.099, 13.102], [7.892, 3.201, 17.686], [-0.304, 6.428, 15.418], [8.07, 4.812, 15.746], [7.106, 0.399, 12.829], [7.804, 6.519, 19.134], [8.359, 10.396, 14.75], [4.779, 3.174, 18.36], [3.553, 1.29, 19.66]]}, "notes_on_the_results": {"known_limit": "Where our DFT code holds a lanthanide's 4f shell in the core, it uses pslibrary's PAW files with an added f projector. That projector was set by agreement with VASP, so a repeat in VASP isn't wholly independent. "}, "run_times": ["melt and quench of 2 cells with the learned potential PET-MAD, 64 runs (164 atoms): 2,531 to 5,647 s each on 4 vCPUs (AMD EPYC, Intel Xeon).", "r²SCAN relaxation in our DFT code, 128 runs (164 atoms): 131 to 772 s each on 16 vCPUs (AMD EPYC, Intel Xeon).", "HSE06 single point in our DFT code, 4 runs (164 atoms): 539 to 1,003 s each on 16 vCPUs (AMD EPYC, Intel Xeon)."]}